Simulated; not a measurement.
{"formula": "Tl3Ho2ScS6", "space_group": "C2/m", "property": "effective masses", "method": {"name": "r²SCAN+rVV10 without spin–orbit coupling or phonons, as the bare bands' conductivity masses, averaged over each edge's carriers at 300 K", "program": "Our DFT code and BoltzTraP2 26.3.1", "known_error": "We have no test with 4f electrons in the core, and in our tests against HSE06 with spin–orbit coupling, r²SCAN's mean masses were 8% off for the electrons of 12 semiconductors and 13% off for the holes of nine, which were mostly too light."}, "notes": ["A carrier's mass is the harmonic mean over directions.", "The distance to the next band is the least at one k-point, among the states within 0.1 eV of the edge.", "Spin–orbit coupling on its heavy atoms can change the masses markedly.", "Real 4f levels, which are left out, can lie within the gap, and then take the place of a band edge.", "Coordinates of k are in the reciprocal axes of the conventional cell.", "The remaining notes are on the crystal's structure and ground state.", "Ho is calculated as trivalent, with its 4f electrons held in the core, so their moment and levels are left out. Its PAW file is pslibrary's, regenerated with an added f projector that was set by agreement with VASP.", "The gap in r²SCAN+rVV10 is typically 20 to 30% too narrow, by our tests.", "With spin–orbit coupling a gap in r²SCAN+rVV10 is usually too narrow, so it needn't be nearer the real one than the gap without.", "The ground state's values with spin–orbit coupling are our DFT code's without it, plus the changes that VASP finds in r²SCAN, since our DFT code can't add it with our PAW files that hold 4f electrons in the core."], "caution": "The crystal's structure or ground state is in some doubt; see the notes after the results.", "values": {"electron_mass_mₑ": 0.96, "electron_masses_by_direction_mₑ": {"at 9° from the normal to the ab plane": 0.81, "at 9° from a": 1.0, "along b": 1.1}, "electron_density_of_states_mass_mₑ": 1.6, "effective_density_of_conduction_states_at_300_K_per_cm3": 5.2e+19, "conduction_bottom_at": "zone-boundary point k = (0, 1, 0)", "distance_to_the_next_conduction_band_eV": 0.15, "hole_mass_mₑ": 0.36, "hole_masses_by_direction_mₑ": {"normal to the ab plane": 0.19, "along a": 0.65, "along b": 0.66}, "hole_density_of_states_mass_mₑ": 0.42, "effective_density_of_valence_states_at_300_K_per_cm3": 6.8e+18, "valence_top_at": "zone-boundary point k = (0, 0, 0.5)", "distance_to_the_next_valence_band_eV": 1.0}, "structure": {"cell": {"a": 6.758, "b": 11.698, "c": 7.782, "beta": 106.82}, "sites": [["Tl", "2a", 0, 0, 0], ["Tl", "4g", 0, 0.331, 0], ["Ho", "4h", 0, 0.1666, 0.5], ["Sc", "2d", 0, 0.5, 0.5], ["S", "4i", 0.244, 0, 0.6981], ["S", "8j", 0.226, 0.3393, 0.6949]], "relaxed_in": "r²SCAN+rVV10", "starting_structure": "a calculated one from the Alexandria database"}, "ground_state": {"method": "r²SCAN+rVV10", "program": "our DFT code", "energy_above_hull_meV_per_atom": 6, "magnetic_order_without_4f_moments": "none"}, "notes_on_the_results": {"notes": ["The remaining notes are on the crystal's structure and ground state.", "The ground state's band edges weren't searched for again with spin–orbit coupling, so its gap with that may be too wide."]}, "run_times": {"this_property": ["Our DFT code, r²SCAN+rVV10 single point with band energies, 6 runs (12 atoms, 32 k-points): from 4 s (bands at 55 k-points) to 29 s (bands at 260 k-points) on 16 vCPUs, summing to 89 s.", "BoltzTraP2, band interpolation and Boltzmann transport (12 atoms, 4 bands, 654 irreducible k-points): 31 s on 4 vCPUs (Intel Xeon).", "Together these used 26 vCPU-minutes."]}}